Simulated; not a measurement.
{"formula": "LiBaVCl6", "space_group": "P312", "property": "effective masses", "method": {"name": "r²SCAN+U+rVV10 without spin–orbit coupling or phonons, as the bare bands' conductivity masses, averaged over each edge's carriers at 300 K", "program": "The DFT code and BoltzTraP2 26.3.1"}, "notes": ["A carrier's mass is the harmonic mean over directions.", "The distance to the next band is the least at one k-point, among the states within 0.1 eV of the edge.", "A density-of-states mass is that of one band with both spins which would hold as many carriers.", "The moments are held in their order, which a real crystal may have lost at 300 K. Another order, even of nearly the same energy, can halve or double a heavy mass.", "These masses can depend strongly on the U, and with the same U two codes differed by a quarter in one of our tests. Real carriers in such a crystal may hop as small polarons, which are left out.", "The remaining notes are on the crystal's structure and ground state.", "In our tests on five chlorides and bromides, the gap in r²SCAN with a U was up to 1.5 eV too narrow.", "r²SCAN+U+rVV10 can choose the wrong magnetic order, or give one to a crystal that really has none."], "caution": "Some of these results are doubtful; see the notes after them.", "structure": {"cell": {"a": 6.465, "c": 6.533}, "sites": [["Li", "1a", 0, 0, 0], ["Ba", "1d", "1/3", "2/3", 0.5], ["V", "1e", "2/3", "1/3", 0], ["Cl", "6l", 0.3499, 0.0448, 0.7898]], "relaxed_in": "r²SCAN+U+rVV10 (U = 1 eV on V)", "starting_structure": "a calculated one from the Alexandria database"}, "values": {"electron_mass_mₑ": 7.9, "electron_masses_by_direction_mₑ": {"in the ab plane": 11, "along c": 5.0}, "electron_density_of_states_mass_mₑ": 3.6, "effective_density_of_conduction_states_at_300_K_per_cm3": 1.7e+20, "conduction_bottom_at": "Γ", "distance_to_the_next_conduction_band_of_its_spin_eV": 1.49, "distance_to_the_conduction_bottom_of_the_other_spin_eV": 1.22, "hole_mass_mₑ": 4.9, "hole_masses_by_direction_mₑ": {"in the ab plane": 5.1, "along c": 4.4}, "hole_density_of_states_mass_mₑ": 4.7, "effective_density_of_valence_states_at_300_K_per_cm3": 2.6e+20, "valence_top_at": "M", "distance_to_the_next_valence_band_of_its_spin_eV": 0.05, "distance_to_the_valence_top_of_the_other_spin_eV": 1.03}, "ground_state": {"method": "r²SCAN+U+rVV10", "program": "dft", "energy_above_hull_meV_per_atom": 53, "magnetic_order": "ferromagnetic", "kind_of_order_is_decided_in_this_method": false}, "notes_on_the_results": {"notes": ["The gap of these bands, 1.43 eV, is well under HSE06's, 2.88, but HSE06 can overstate the gaps of such compounds, so either may be the nearer.", "The remaining notes are on the crystal's structure and ground state.", "The magnetic order is undecided, since the lowest states are too close to rank with confidence.", "The gap depends on the order: in r²SCAN+U+rVV10 and on the same k-points, another state, with opposed spins and no net moment, has a gap that is 0.11 eV wider."], "on_the_method": {"known_error": "We have no test on magnets or on bands as narrow as its electrons' and holes', whose masses depend strongly on the functional and the U, and whose real carriers often hop as small polarons."}}, "run_times": {"this_property": ["r²SCAN+U+rVV10 single point with band energies, 4 runs (9 atoms, 192 k-points, spin-polarised): from 27 s (bands at 44 k-points) to 45 s (bands at 139 k-points) on 16 vCPUs (Intel Xeon), summing to 2.4 min.", "BoltzTraP2, band interpolation and Boltzmann transport (9 atoms, 3 bands, 143 irreducible k-points): 4 s on 4 vCPUs (AMD EPYC).", "Together these used 39 vCPU-minutes."]}}